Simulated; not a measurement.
{"formula": "CaRh2GaSn", "space_group": "P4/nmm", "property": "Bader charges", "method": {"name": "r²SCAN, with Bader's analysis of the density", "program": "our DFT code", "known_error": "In our tests on over 100 crystals, our DFT code's and VASP's mean charges of an element differed by 0.01 e in the median, and by about 0.3 e at most, in perchlorates, where our DFT code's match a calculation with all the electrons."}, "notes": ["Sites are numbered by element in the order of the structure's list, and are given only where an element's atoms differ by 0.05 e or more.", "A Bader charge is not an oxidation state: in a salt it's usually smaller, and in an alloy it also counts how the atoms share the space.", "Our own script averages the atoms' charges, and gives any maximum of the density on a bond between two like atoms of a non-metal or metalloid to those atoms.", "Electrons between the atoms, as in an electride, count as an atom's unless the density has a maximum there.", "The values leave out spin–orbit coupling."], "values": {"mean_charges_e": {"Ca": 1.45, "Rh": -1.0, "Ga": 0.22, "Sn": 0.34}, "charges_of_unlike_sites_e": {"Rh1": -0.86, "Rh2": -1.14}, "mean_basin_volumes_Å3": {"Ca": 14.0, "Rh": 23.3, "Ga": 15.8, "Sn": 21.6}}, "structure": {"origin_choice": 2, "cell": {"a": 4.415, "c": 10.062}, "sites": [["Ca", "2c", 0.25, 0.25, 0.2225], ["Rh", "2a", 0.75, 0.25, 0], ["Rh", "2c", 0.25, 0.25, 0.6433], ["Ga", "2c", 0.25, 0.25, 0.8878], ["Sn", "2b", 0.75, 0.25, 0.5]], "relaxed_in": "r²SCAN", "starting_structure": "a calculated one from the Open Quantum Materials Database"}, "ground_state": {"method": "r²SCAN", "program": "our DFT code", "energy_above_hull_meV_per_atom": 47, "magnetic_order": "none"}, "run_times": {"this_property": ["Our DFT code, r²SCAN single point with Bader charges (10 atoms, 432 k-points): 38 s on 4 vCPUs (Intel Xeon)."]}}